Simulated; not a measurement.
{"material": "P4/mbm Nb₃B₂(100) on Fd-3m TiW(100) [bcc (100)]", "family": "joints between two conductors", "design": {"substrate": "TiW", "film": "Nb3B2", "fit": 1}, "method": "One abrupt interface between two stoichiometric slabs in vacuum, at 0 K, with the film strained to the substrate. Indices are on the axes of each space group's standard setting. Each crystal was relaxed beforehand in r²SCAN+rVV10 in VASP. The learned potential PET-MAD ranked its faces and endings, and with D3 chose the arrangement, and but for magnetic metals and some other magnets set the film's thinning and inner displacements and each slab's far face, which DFT holds as they are. r²SCAN+rVV10 in our DFT code (PAW, 480 eV, dipole correction) relaxed up to 6 Å on each side of the interface, and the same atoms of each slab alone, for up to three pairs of endings. The values are those of the pair with the highest work of separation less the cost of its two cuts, which is the potential's less what the bare slabs gain in DFT.", "check_against_measurements": {"summary": "The works were compared with published values for 30 pairs. The 6 pairs of solid elements, whose values rest on estimated surface energies, were 0.27 J/m² off (root mean square), but the 24 of a metal on a carbide, nitride or boride, mostly measured as liquid drops and then raised by 28% (the median by which the solid metals' calculated surface energies exceed their liquids' measured surface tensions), were 1.3 J/m² too high on average, and their differences hardly beat predicting none (1.15 against 1.26 J/m²). The work functions of 41 faces, nearly all of elements, were 0.31 eV off, and 0.11 eV too low on average. Works between other compounds, and the distance, are unchecked. About a fifth of the library was added after this comparison: most of its magnets, ordered alloys and semimetals, every crystal of over 24 atoms, and those with Pr, Nd or a noble gas.", "properties": {"work of separation": {"bar": "missed, with an error in a change of 1.18 J/m², against a bar of 0.45 and 1.44 for predicting no change", "least_change_taken_as_resolved": "1.45 J/m²"}, "contact potential": {"bar": "missed, with an error in a change of 0.41 eV, against a bar of 0.30 and 0.82 for predicting no change", "least_change_taken_as_resolved": "0.45 eV"}}}, "warnings": ["TiW is a small ordered cell, which stands for a crystal whose mixed atoms are usually disordered.", "Nothing tests how far the two crystals would react in time, or whether this interface could be grown. Other faces, endings or oxygen contents can give very different values."], "substrate": {"formula": "TiW", "space_group": "Fd-3m", "lattice_lengths_A": [6.341, 6.341, 6.341], "face": "(100)", "cells_in_the_ending": 1, "outer_planes_before_relaxing": "TiW, TiW at 1.6 Å", "on_the_relaxed_bare_face": "each element's outermost atom lies at a depth of 0.0 Å for Ti and 0.2 Å for W", "bare_work_function_eV": 3.83}, "film": {"formula": "Nb3B2", "space_group": "P4/mbm", "lattice_lengths_A": [6.195, 6.195, 3.289], "face": "(100)", "cells_in_the_ending": 1, "outer_planes_before_relaxing": "Nb, B at 0.7 Å, Nb at 1.1 Å, Nb at 2.0 Å", "on_the_relaxed_bare_face": "each element's outermost atom lies at a depth of 0.0 Å for Nb and 0.9 Å for B", "note": "The lattice lengths are the unstrained crystal's, and the bare levels the strained film's.", "bare_work_function_eV": 3.49}, "fit": "2 cells of Nb₃B₂(100) on 2 of TiW(100), with [001] along [001], in 40.2 Å² and 72 atoms; the film is strained by +2.4% and −3.6% in the plane and +0.8% along its normal", "values": {"work_of_separation_J_per_m2": 5.13, "shortest_distance_across_A": 2.37, "contact_potential_eV": -0.35}, "standard_errors": {}, "definitions": {"work_of_separation_J_per_m2": "The energy to part the interface into two relaxed slabs, with the film still strained.", "shortest_distance_across_A": "The shortest distance between an atom of the substrate and one of the film.", "contact_potential_eV": "The film's work function less the substrate's, on the bare faces that join."}, "search": ["the learned potential PET-MAD, with D3's dispersion, relaxed 30 placings of 3 pairs of endings, and has a work of separation of 5.76 J/m² for this one", "TiW ends, before relaxing and in one cell of its face, in TiW, TiW at 1.6 Å", "Nb₃B₂ ends, before relaxing and in one cell of its face, in Nb, B at 0.7 Å, Nb at 1.1 Å, Nb at 2.0 Å", "TiW's indices are on its ordered cell's axes, and its (100) is the (100) face of its parent bcc"], "other_endings": ["in the same DFT with Nb₃B₂ ending in Nb, B at 0.5 Å, Nb at 1.1 Å, B at 1.8 Å, which ranks 0.45 J/m² behind: contact potential +0.20 eV and work of separation 4.44 J/m², with a bare work function of 4.03 eV for Nb₃B₂ and B–W nearest across (its joined cell's furthest atom, of B, moved 0.27 Å)", "in the same DFT with Nb₃B₂ ending in B, Nb at 0.5 Å, Nb at 1.3 Å, B at 1.8 Å, which ranks 0.56 J/m² behind: contact potential +0.71 eV and work of separation 4.59 J/m², with a bare work function of 4.54 eV for Nb₃B₂ and B–Ti nearest across (its joined cell's furthest atom, of B, moved 0.54 Å)"], "bonding": "shortest distance across 2.37 Å (B–Ti, the film's atom first); contacts within 1.17 times their covalent radii and 0.7 Å of both atoms' shortest: B–Ti 5.0 per nm² at 2.37–2.41 Å, B–W 5.0 per nm² at 2.38–2.46 Å, Nb–W 14.9 per nm² at 2.65–3.10 Å, Nb–Ti 17.4 per nm² at 2.69–3.04 Å", "structure": {"cell_A": [[4.484, 4.484, 0.0], [-4.484, 4.484, 0.0], [0.0, 0.0, 38.4]], "symbols": "Ti W Ti W Ti W Ti W Ti W Ti W Ti W Ti W Ti W Ti W Ti W Ti W Ti W Ti W Ti W Ti W B Nb Nb B Nb B Nb Nb B Nb B Nb Nb B Nb B Nb Nb B Nb B Nb Nb B Nb B Nb Nb B Nb B Nb Nb B Nb B Nb Nb B Nb", "substrate_atoms": 32, "positions_from_the_learned_potential_A": [[-2.24, 4.48, 7.2], [-0.0, 2.24, 7.45], [-2.24, 6.72, 8.78], [0.0, 8.97, 8.8], [-0.0, 2.24, 10.37], [-2.24, 4.48, 10.41], [0.0, 0.0, 11.98], [2.24, 2.24, 11.98], [-2.24, 4.5, 13.55], [0.01, 2.24, 13.55], [-2.24, 6.72, 15.17], [-0.0, 0.0, 15.14], [0.05, 2.17, 16.71], [-2.25, 4.52, 16.71], [4.4, 4.55, 18.65], [-2.2, 6.71, 18.62], [2.25, 4.48, 7.2], [-0.0, 6.73, 7.45], [2.24, 6.72, 8.78], [0.0, 4.48, 8.8], [-0.0, 6.73, 10.37], [2.24, 4.48, 10.41], [-0.0, 4.48, 11.98], [2.24, 6.73, 11.98], [2.24, 4.48, 13.55], [-0.01, 6.73, 13.56], [-2.24, 2.26, 15.1], [0.0, 4.48, 15.13], [-0.05, 6.75, 16.74], [2.3, 4.45, 16.66], [0.18, 4.33, 18.17], [2.28, 6.68, 18.03], [-0.07, 2.33, 31.2], [-0.02, 0.04, 30.98], [-2.22, 2.25, 30.23], [-2.37, 4.64, 29.68], [0.37, 1.9, 29.0], [-1.4, 3.67, 28.43], [-3.78, 3.8, 27.91], [-1.56, 1.58, 27.07], [0.85, 1.42, 26.58], [-1.86, 4.13, 25.95], [-0.09, 2.35, 25.29], [-4.43, 4.45, 24.82], [-2.18, 2.21, 23.95], [-2.32, 4.59, 23.5], [0.38, 1.89, 22.83], [-1.38, 3.65, 22.18], [-3.78, 3.81, 21.74], [-1.53, 1.56, 20.86], [0.93, 1.4, 20.42], [-1.93, 4.19, 19.75], [2.18, 4.57, 31.2], [2.22, 2.28, 30.98], [0.02, 4.49, 30.23], [-0.12, 6.88, 29.68], [2.62, 4.14, 29.0], [0.84, 5.91, 28.43], [-1.53, 6.05, 27.91], [0.69, 3.82, 27.07], [3.09, 3.66, 26.58], [0.38, 6.37, 25.95], [2.16, 4.59, 25.29], [-2.18, 6.69, 24.82], [0.06, 4.45, 23.96], [-0.08, 6.83, 23.5], [2.62, 4.13, 22.83], [0.86, 5.9, 22.18], [-1.54, 6.04, 21.76], [0.72, 3.8, 20.89], [3.11, 3.59, 20.44], [0.31, 6.44, 19.74]], "relaxed_positions_A": [[-2.24, 4.48, 7.2], [-0.0, 2.24, 7.45], [-2.24, 6.72, 8.78], [0.0, 8.97, 8.8], [-0.0, 2.24, 10.37], [-2.24, 4.48, 10.41], [0.0, 0.0, 11.98], [2.24, 2.24, 11.98], [-2.23, 4.49, 13.58], [0.01, 2.24, 13.55], [-2.24, 6.7, 15.16], [0.01, -0.0, 15.14], [0.06, 2.13, 16.73], [-2.23, 4.5, 16.71], [4.35, 4.58, 18.72], [-2.19, 6.64, 18.65], [2.25, 4.48, 7.2], [-0.0, 6.73, 7.45], [2.24, 6.72, 8.78], [0.0, 4.48, 8.8], [-0.0, 6.73, 10.37], [2.24, 4.48, 10.41], [0.0, 4.48, 11.98], [2.24, 6.73, 11.98], [2.23, 4.48, 13.57], [-0.01, 6.72, 13.55], [-2.24, 2.26, 15.12], [-0.01, 4.47, 15.14], [-0.07, 6.74, 16.78], [2.32, 4.41, 16.65], [0.23, 4.27, 18.17], [2.27, 6.61, 17.99], [-0.07, 2.34, 31.26], [-0.02, 0.05, 31.04], [-2.22, 2.26, 30.29], [-2.37, 4.65, 29.73], [0.37, 1.91, 29.06], [-1.4, 3.68, 28.49], [-3.78, 3.81, 27.97], [-1.56, 1.59, 27.12], [0.85, 1.43, 26.63], [-1.87, 4.14, 26.0], [-0.09, 2.36, 25.34], [-4.43, 4.46, 24.87], [-2.19, 2.23, 24.01], [-2.34, 4.61, 23.55], [0.37, 1.91, 22.87], [-1.39, 3.66, 22.21], [-3.78, 3.82, 21.78], [-1.54, 1.59, 20.91], [0.93, 1.39, 20.45], [-1.93, 4.16, 19.78], [2.17, 4.59, 31.26], [2.22, 2.3, 31.04], [0.02, 4.5, 30.29], [-0.13, 6.89, 29.73], [2.61, 4.15, 29.06], [0.84, 5.92, 28.49], [-1.54, 6.06, 27.97], [0.68, 3.84, 27.12], [3.09, 3.67, 26.63], [0.38, 6.39, 26.0], [2.15, 4.61, 25.34], [-2.19, 6.7, 24.87], [0.05, 4.47, 24.01], [-0.09, 6.85, 23.56], [2.61, 4.15, 22.87], [0.85, 5.91, 22.22], [-1.53, 6.04, 21.8], [0.72, 3.81, 20.93], [3.12, 3.58, 20.48], [0.32, 6.44, 19.78]], "largest_force_eV_per_A": 0.046}, "run_times": ["structure search with the learned potential PET-MAD and D3 (72 atoms): 129 s on 16 vCPUs (Intel Xeon).", "r²SCAN+rVV10 relaxation of a slab in our DFT code, 7 runs (32 to 72 atoms): 68 to 409 s each on 16 vCPUs (Intel Xeon).", "r²SCAN+rVV10 single point of a slab in our DFT code, 7 runs (32 to 72 atoms): 19 to 155 s each on 16 vCPUs (AMD EPYC, Intel Xeon)."]}